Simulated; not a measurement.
{"formula": "Ag2GaSnS4", "space_group": "I-4", "property": "relaxed structure and formation energy", "method": {"name": "r²SCAN", "program": "dft", "known_error": "On compounds other than oxides and halides in our tests, it missed measured formation enthalpies by 0.06 eV per atom and volumes by 1.6% on average. Its competing phases and elements may have used any of our builds. Put on one zero, their energies agreed within 0.13 meV per atom in nine of ten, but about one magnetic run in fifty ended in another state."}, "notes": ["A learned potential took the relaxation's first steps, and DFT finished it. No distortion of lower symmetry was looked for, except any that an order of spins or orbitals brings, so the crystal may be unstable against one.", "The values with spin–orbit coupling rest on a further run, with no atom moved and the spins started along c. All the others leave it out.", "The hull is built from a list of measured and predicted phases of these elements, in the same method. Most of those were relaxed by a learned potential and then loosely by DFT, which in a few left the potential's cell as it was.", "In our tests the cohesive energies of 22 transition metals missed by 0.4 eV per atom on average, and a compound carries its elements' errors in proportion.", "The states at the Fermi level are averaged over about 0.1 eV.", "A label such as Ag1 counts that element's sites, in the structure's order.", "Our list of phases has no other structure of this formula, so none was compared."], "caution": "Some of these results are doubtful; see the notes after them.", "values": {"formation_energy_eV_per_atom": -0.406, "energy_above_hull_meV_per_atom": 95, "cohesive_energy_eV_per_atom": 3.36, "band_gap_eV": 0.0, "states_at_fermi_level_per_eV_per_atom": 0.24, "unenhanced_sommerfeld_coefficient_mJ_per_K2_per_mol_of_atoms": 0.57, "density_g_per_cm3": 4.61, "volume_Å3_per_atom": 23.96, "magnetic_order": "ferromagnetic", "kind_of_order_is_decided_in_this_method": false, "net_moment_μB_per_formula_unit": 0.89, "formation_energy_with_spin_orbit_eV_per_atom": -0.402, "band_gap_with_spin_orbit_eV": 0.0, "states_at_fermi_level_with_spin_orbit_per_eV_per_atom": 0.24, "dimensions_of_bonding": 3, "is_polar": false, "nearest_neighbours_Å": {"Ga–S": 2.29, "Ag–S": 2.54, "Sn–S": 2.6}, "neighbours": {"Ag1": "4 S at 2.58 Å [AgS₄ tetrahedron, angles 105 to 120°]", "Ag2": "4 S at 2.54 Å [AgS₄ tetrahedron]", "Ga": "4 S at 2.29 Å [GaS₄ tetrahedron]", "Sn": "4 S at 2.60 Å [SnS₄ tetrahedron]", "S": "1 Ga at 2.29 Å, 2 Ag at 2.54 and 2.58 Å and 1 Sn at 2.60 Å"}, "lowest_mixture_of_other_formulas": [{"formula": "AgGaS2", "space_group": "I-42d", "share_of_atoms": 0.5, "formation_energy_eV_per_atom": -0.634, "structure_is_from": "the Materials Project"}, {"formula": "SnS2", "space_group": "P-3m1", "share_of_atoms": 0.375, "formation_energy_eV_per_atom": -0.492, "structure_is_from": "the Materials Project"}, {"formula": "Ag", "share_of_atoms": 0.125}], "energy_above_that_mixture_meV_per_atom": 95}, "structure": {"cell": {"a": 5.821, "c": 11.315}, "sites": [["Ag", "2a", 0, 0, 0], ["Ag", "2c", 0, 0.5, 0.25], ["Ga", "2b", 0, 0, 0.5], ["Sn", "2d", 0, 0.5, 0.75], ["S", "8g", 0.2254, 0.234, 0.3854]], "relaxed_in": "r²SCAN", "before_relaxation": {"source": "a calculated one from the Alexandria database", "space_group": "I-4", "cell": {"a": 5.861, "c": 11.439}, "sites": [["Ag", "2a", 0, 0, 0], ["Ag", "2c", 0, 0.5, 0.25], ["Ga", "2b", 0, 0, 0.5], ["Sn", "2d", 0, 0.5, 0.75], ["S", "8g", 0.2261, 0.2354, 0.3849]]}}, "notes_on_the_results": {"notes": ["Through its 4 S, each Ag shares corners with 4 Ag (Ag–S–Ag 105°), 4 Ga and 4 Sn. Through its 4 S, Ga shares corners with 8 Ag and 4 Sn. Through its 4 S, Sn shares corners with 8 Ag and 4 Ga.", "The formation energy is relative to fcc Ag, α-Ga, grey Sn and orthorhombic S₈.", "The magnetic order is undecided, since no order with opposed spins was tried. DFT often gives a metal weak moments that the real one lacks, so this one's may not be real.", "Its electrons could fill whole bands, but these overlap the next by at least 0.70 eV."]}, "run_times": {"relaxation_and_ground_state": ["The learned potential PET-MAD, first guess at the structure, which DFT may not use (8 atoms): 12 s on 4 vCPUs (AMD EPYC).", "r²SCAN single point, 5 runs (8 atoms): from 11 s (200 k-points, light settings) to 23 s (432 k-points) on 4 vCPUs, summing to 84 s.", "r²SCAN single point (8 atoms, 432 k-points, spin-polarised): 14 s on 16 vCPUs (AMD EPYC).", "r²SCAN relaxation, 2 runs (8 atoms, 200 k-points): 12 s (4 steps) and 26 s (spin-polarised, 5 steps) on 16 vCPUs (AMD EPYC).", "r²SCAN single point with band energies, 3 runs (8 atoms, 432 k-points, spin-polarised): from 16 s (bands at 15 k-points) to 31 s (bands at 150 k-points) on 16 vCPUs (AMD EPYC), summing to 64 s.", "r²SCAN single point with density of states (8 atoms, 5×5×5 k-mesh, 10×10×10 k-mesh for the density of states, spin-polarised): 17 s on 16 vCPUs (AMD EPYC).", "r²SCAN+SOC single point with density of states (8 atoms, 5×5×5 k-mesh, 10×10×10 k-mesh for the density of states): 37 s on 16 vCPUs (AMD EPYC).", "Together these used 52 vCPU-minutes."]}}